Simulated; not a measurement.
{"formula": "Gd2MoO6", "space_group": "I-42m", "property": "band gap and magnetic moments under pressure", "method": {"name": "r²SCAN, from cells of slightly less and more volume with the shape and atoms relaxed, at 0 K", "program": "dft", "known_error": "In our tests of r²SCAN on nine mostly stiff crystals without moments, the gap's dE/d ln V was on average 1.0 eV from the measured one and its dE/dP 7 meV per GPa, though a soft crystal's error per GPa can be many times that, and those tests say nothing of a magnet's slopes."}, "notes": ["The remaining notes are on the crystal's structure and ground state.", "In a wide-gap oxide of Ti, V, Nb, Ta, Mo or W, the gap in r²SCAN is typically 0 to 15% below the measured edge of absorption, by our tests.", "r²SCAN can choose the wrong magnetic order, or give one to a crystal that really has none."], "values": {"gap_slope_with_pressure_meV_per_GPa": -13.2, "gap_slope_with_log_volume_eV": 1.66, "least_direct_gap_slope_with_log_volume_eV": 1.98, "log_moment_slope_with_log_volume": 0.02, "hydrostatic_bulk_modulus_GPa": 126}, "structure": {"cell": {"a": 4.127, "c": 15.593}, "sites": [["Gd", "4e", 0, 0, 0.317], ["Mo", "2a", 0, 0, 0], ["O", "4d", 0, 0.5, 0.25], ["O", "8i", 0.2393, 0.2393, 0.0692]], "relaxed_in": "r²SCAN", "starting_structure": "a calculated one from the Alexandria database"}, "ground_state": {"method": "r²SCAN", "program": "dft", "energy_above_hull_meV_per_atom": 77, "band_gap_eV": 3.85, "magnetic_order": "antiferromagnetic"}, "notes_on_the_results": {"notes": ["With 2% less and more volume (steps of 0.02 in ln V), and the shape and atoms relaxed, in the same magnetic order, the pressure changes by +2.63 and −2.42 GPa, which is a bulk modulus of 126 GPa. Each 1% of volume changes a by 0.39% and c by 0.22%.", "The r²SCAN gap changes by −33 meV when squeezed and by +34 meV when stretched, so dE/d ln V is 1.66 eV and dE/dP is −13.2 meV per GPa.", "The least direct gap changes by −41 meV when squeezed and by +39 meV when stretched, so its dE/d ln V is 1.98 eV and its dE/dP is −15.7 meV per GPa.", "The integral of the spin density's size, which is 1.57 μB per atom, changes by −0.04% when squeezed and by +0.03% when stretched, so d ln m/d ln V is 0.02.", "The remaining notes are on the crystal's structure and ground state.", "The crystal lies 77 meV per atom above another structure of this formula, one from the Materials Project in space group C2/c."]}, "run_times": {"this_property": ["r²SCAN relaxation in a fixed cell, 5 runs (9 atoms, 400 k-points, spin-polarised): from 15 s (1 step) to 34 s (4 steps) on 16 vCPUs (AMD EPYC), summing to 2.1 min.", "r²SCAN single point with band energies, 3 runs (9 atoms, 400 k-points, bands at 59 k-points, spin-polarised): 16 to 19 s each on 16 vCPUs (AMD EPYC), summing to 52 s.", "Together these used 47 vCPU-minutes."]}}